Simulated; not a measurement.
{"formula": "Na3Li3CoBr8", "space_group": "R-3m", "property": "electric field gradients and quadrupole couplings", "method": {"name": "r²SCAN+U+rVV10 (U = 2.3 eV on Co)", "program": "dft", "known_error": "In our tests on 74 crystals, none a known magnet or with a U, 83 quadrupole couplings lay typically 10% from the measured ones, but small ones can be far off, and in four salts with nearly degenerate d orbitals Fe's Mössbauer splittings were mostly 1.6 to 3 times too large."}, "notes": ["The gradients are for atoms at rest. Vzz is the tensor's principal value of largest size. A coupling is the size of eQVzz/h, for the isotope's tabulated quadrupole moment Q (Stone, IAEA, INDC(NDS)-0833, 2021). A site's number counts its element's sites in the structure's order.", "The gradients are those of the magnetic state, whose order, uneven filling of the orbitals or slight distortion can give a site a gradient or an asymmetry that the structure's symmetry forbids. Where it makes a site's atoms differ, the largest is given. An NQR line leaves out the hyperfine field of that order, which would split it.", "The remaining notes are on the crystal's structure and ground state.", "In our tests on five chlorides and bromides, the gap in r²SCAN with a U was up to 1.5 eV too narrow.", "r²SCAN+U+rVV10 can choose the wrong magnetic order, or give one to a crystal that really has none."], "caution": "The crystal's structure or ground state is in some doubt; see the notes after the results.", "structure": {"cell": {"a": 7.865, "c": 19.96}, "sites": [["Na", "9d", 0.5, 0, 0.5], ["Li", "9e", 0.5, 0, 0], ["Co", "3a", 0, 0, 0], ["Br", "6c", 0, 0, 0.2563], ["Br", "18h", 0.161, 0.839, 0.0735]], "relaxed_in": "r²SCAN+U+rVV10 (U = 2.3 eV on Co)", "starting_structure": "a calculated one from the Alexandria database"}, "values": {"sites": {"Na": {"Vzz_1e21_V_per_m2": -0.26, "asymmetry": 0.32, "isotope": "23Na", "quadrupole_coupling_size_MHz": 0.666, "highest_NQR_line_MHz": 0.339}, "Li": {"Vzz_1e21_V_per_m2": 0.008, "asymmetry": 0.68, "isotope": "7Li", "quadrupole_coupling_size_MHz": 0.0081, "highest_NQR_line_MHz": 0.0044}, "Co": {"Vzz_1e21_V_per_m2": 7.69, "asymmetry": 0.0, "isotope": "59Co", "quadrupole_coupling_size_MHz": 78.1, "highest_NQR_line_MHz": 16.7}, "Br1": {"Vzz_1e21_V_per_m2": 1.52, "asymmetry": 0.0, "Vzz_axis": "along c", "isotope": "79Br", "quadrupole_coupling_size_MHz": 11.4, "highest_NQR_line_MHz": 5.68}, "Br2": {"Vzz_1e21_V_per_m2": 9.01, "asymmetry": 0.26, "Vzz_axis": "towards a neighbouring Co", "isotope": "79Br", "quadrupole_coupling_size_MHz": 67.2, "highest_NQR_line_MHz": 34.0}}}, "ground_state": {"method": "r²SCAN+U+rVV10", "program": "dft", "energy_above_hull_meV_per_atom": 14, "magnetic_order": "antiferromagnetic"}, "notes_on_the_results": {"notes": ["By Löwdin's projections, Br1's p orbital along the axis of Vzz holds 1.91 electrons, and the two across it 1.92 each on average; Br2's p orbital along the axis of Vzz holds 1.85 electrons, and the two across it 1.92 each on average. These counts move charge from anions to cations, so they compare only between sites with like neighbours, and to about 0.03 electron. In our tests an imbalance of under 0.2 electron followed the gradient poorly.", "The remaining notes are on the crystal's structure and ground state.", "The spins lie 7.9 Å or more apart and hardly couple, so they would be paramagnetic at all but the lowest temperatures.", "The electrons with a U may settle in several states, and this is the lowest that a search found in this cell."]}, "run_times": {"this_property": ["r²SCAN+U+rVV10 single point with electric field gradients (30 atoms, 64 k-points, spin-polarised): 25 s on 16 vCPUs (AMD EPYC).", "r²SCAN+U+rVV10 single point (30 atoms, 64 k-points, spin-polarised): 62 s on 16 vCPUs (Intel Xeon).", "Together these used 23 vCPU-minutes."]}}